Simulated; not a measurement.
{"formula": "Na3Sr3Sb2As", "space_group": "P-62m", "property": "orbital make-up of the electronic states", "method": {"name": "r²SCAN+rVV10, with Löwdin's projections of the states", "program": "our DFT code", "known_error": "In our tests on 61 crystals, our DFT code and VASP agreed within 0.05 eV on a centre and 1 point on a share nine times in ten, but another choice of orbitals often changes a share by 10 to 60% of itself, and typically moves a centre by 0.1 eV, or by 0.3 for an early metal's d and 0.7 for a metal's p."}, "notes": ["Our DFT code projects the states on free atoms' orbitals, made orthogonal by Löwdin's method, and our own script averages over energy, so counts and shares are approximate.", "A shell's centre is the mean energy of the middle 80% of its filled states, over all its element's atoms, and its marks are the means around their 10% and 90% points. Its count includes its share of the bonds, so a formally empty shell has one too.", "Energies are from the valence-band top, and states are counted down to −17 eV. A shell may have gaps between its marks, so its centre is a mean and needn't be a level. Weight in a distant band can pull a mark far out, and the centre too.", "The shares of the highest filled and the lowest empty state are means over any states that are degenerate with them. Those within 0.3 eV can differ, since a flatter band nearby can outweigh that state.", "The rest of the states lies in shells that aren't named, such as most elements' outer s, or in no orbital, as between the atoms. Most metals' empty p shells aren't projected on, so their neighbours' counts and shares take in part of that weight.", "The empty d shell of Sr is projected on for the shares, and not for the counts.", "The d shell of Sr is wide enough to take in part of the neighbours' states, so its weight in the filled states can be too high.", "These states are calculated without spin–orbit coupling, which would split Sb 5p.", "The remaining notes are on the crystal's structure and ground state.", "The gap in r²SCAN+rVV10 is typically 20 to 30% too narrow, by our tests."], "values": {"filled_shells": {"Sb 5s": {"electrons_per_atom": 1.8, "centre_eV": -8.01, "lower_mark_eV": -8.3, "upper_mark_eV": -7.3}, "Sb 5p": {"electrons_per_atom": 4.9, "centre_eV": -1.1, "lower_mark_eV": -2.2, "upper_mark_eV": -0.4}, "As 4s": {"electrons_per_atom": 1.8, "centre_eV": -9.29, "lower_mark_eV": -9.4, "upper_mark_eV": -8.9}, "As 4p": {"electrons_per_atom": 4.8, "centre_eV": -1.15, "lower_mark_eV": -2.1, "upper_mark_eV": -0.5}}, "shares_within_0.3_eV_of_the_valence_band_top_percent": {"Sb 5p": 72, "Sr 4d": 15, "As 4p": 9, "the rest": 3}, "shares_within_0.3_eV_of_the_conduction_band_bottom_percent": {"Sr 4d": 79, "Sb 5s": 2, "Sb 5p": 2, "As 4s": 2, "As 4p": 1, "the rest": 16}, "shares_of_the_highest_filled_state_percent": {"Sb 5p": 82, "Sr 4d": 10, "As 4p": 6, "the rest": 2}, "shares_of_the_lowest_empty_state_percent": {"Sr 4d": 73, "Sb 5s": 5, "As 4s": 2, "the rest": 21}}, "structure": {"cell": {"a": 8.096, "c": 4.758}, "sites": [["Na", "3f", 0.2338, 0, 0], ["Sr", "3g", 0.5973, 0, 0.5], ["Sb", "2c", "1/3", "2/3", 0], ["As", "1b", 0, 0, 0.5]], "relaxed_in": "r²SCAN+rVV10", "starting_structure": "a calculated one from the Open Quantum Materials Database"}, "ground_state": {"method": "r²SCAN+rVV10", "program": "our DFT code", "energy_above_hull_meV_per_atom": 9, "magnetic_order": "none"}, "run_times": {"this_property": ["Our DFT code, r²SCAN+rVV10 single point with density of states, 2 runs (9 atoms, 96 k-points, 768-point k-mesh for the density of states): 18 to 25 s each on 16 vCPUs.", "Of these, the runs added for the analysis of the shells (methods run: r²SCAN+rVV10) used 4.8 vCPU-minutes.", "Of these, the runs added for the analysis of the band edges (methods run: r²SCAN+rVV10) used 6.7 vCPU-minutes.", "A calculation may also rest on runs that weren't added for it."]}}